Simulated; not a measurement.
{"formula": "Pd5CdSe", "space_group": "P4/mmm", "property": "plasma frequency and Fermi velocity", "method": {"name": "r²SCAN", "program": "The DFT code and BoltzTraP2 26.3.1", "known_error": "In our tests on 28 metals, its plasma frequencies missed the measured ones by 13% in the median and were mostly too high, most of all in the magnets Fe and FeSn, at 1.7 and 2.6 times the measured."}, "notes": ["BoltzTraP2 interpolated the bands from 405 irreducible k-points. The sums over the Fermi surface are at 300 K, without spin–orbit coupling. The plasma frequency is Drude's, unscreened. All electrons are taken to have one mean free path λ, which isn't calculated. Correlations that make electrons heavier are left out."], "structure": {"cell": {"a": 4.027, "c": 7.075}, "sites": [["Pd", "1a", 0, 0, 0], ["Pd", "4i", 0, 0.5, 0.2834], ["Cd", "1c", 0.5, 0.5, 0], ["Se", "1b", 0, 0, 0.5]], "relaxed_in": "r²SCAN", "starting_structure": "a calculated one from the Materials Project"}, "values": {"plasma_frequency_eV": 3.14, "rms_fermi_velocity_1e5_m_per_s": 4.16, "resistivity_times_mean_free_path_1e-16_ohm_m2": 24.4, "lowest_plasma_frequency_eV": 2.96, "highest_plasma_frequency_eV": 3.46, "resistivity_times_mean_free_path_along_best_axis_1e-16_ohm_m2": 23.8, "resistivity_times_mean_free_path_along_worst_axis_1e-16_ohm_m2": 24.7}, "ground_state": {"method": "r²SCAN", "program": "dft", "energy_above_hull_meV_per_atom": 0, "magnetic_order": "none"}, "notes_on_the_results": {"notes": ["The plasma frequency is 2.96 eV in the ab plane and 3.46 along c, with a root mean square of 3.14. On their own k-mesh, these sums have 0.36 states per eV and atom at the Fermi level.", "The resistivity times λ is 24.7 × 10⁻¹⁶ Ω m² in the ab plane and 23.8 along c, with a harmonic mean of 24.4."]}, "run_times": {"this_property": ["r²SCAN single point with band energies, 2 runs (7 atoms, 384 k-points): 15 s (bands at 175 k-points) and 16 s (bands at 75 k-points) on 4 vCPUs (AMD EPYC).", "r²SCAN single point with band energies, 3 runs (7 atoms, 384 k-points): from 10 s to 24 s (both of those: bands at 320 k-points) on 16 vCPUs (AMD EPYC), summing to 46 s.", "BoltzTraP2, band interpolation and Boltzmann transport, 3 runs (7 atoms, 5 bands): from 5 s (75 irreducible k-points) to 8 s (405 irreducible k-points) on 4 vCPUs (AMD EPYC), summing to 20 s.", "Together these used 16 vCPU-minutes."]}}